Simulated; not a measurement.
{"formula": "VRuRhIr", "space_group": "Pmmm", "property": "relaxed structure and formation energy", "method": {"name": "r²SCAN", "program": "dft", "known_error": "On alloys and other crystals with few anions or none in our tests, it missed measured formation enthalpies by 0.05 eV per atom and volumes by 1.5% on average. Its competing phases and elements may have used any of our builds. Put on one zero, their energies agreed within 0.13 meV per atom in nine of ten, but about one magnetic run in fifty ended in another state."}, "notes": ["A learned potential took the relaxation's first steps, and DFT finished it. No distortion of lower symmetry was looked for, except any that an order of spins or orbitals brings, so the crystal may be unstable against one.", "The values with spin–orbit coupling rest on a further run, with no atom moved. All the others leave it out.", "The hull is built from a list of measured and predicted phases of these elements, in the same method. Most of those were relaxed by a learned potential and then loosely by DFT, which in a few left the potential's cell as it was.", "In our tests the cohesive energies of 22 transition metals missed by 0.4 eV per atom on average, and a compound carries its elements' errors in proportion.", "The states at the Fermi level are averaged over about 0.1 eV.", "The formation energy is relative to bcc V, hcp Ru, fcc Rh and fcc Ir.", "Our list of phases has no other structure of this formula, so none was compared."], "values": {"formation_energy_eV_per_atom": -0.376, "energy_above_hull_meV_per_atom": 15, "cohesive_energy_eV_per_atom": 6.26, "band_gap_eV": 0.0, "states_at_fermi_level_per_eV_per_atom": 0.75, "unenhanced_sommerfeld_coefficient_mJ_per_K2_per_mol_of_atoms": 1.76, "density_g_per_cm3": 13.7, "volume_Å3_per_atom": 13.55, "magnetic_order": "none", "formation_energy_with_spin_orbit_eV_per_atom": -0.379, "band_gap_with_spin_orbit_eV": 0.0, "states_at_fermi_level_with_spin_orbit_per_eV_per_atom": 0.74, "dimensions_of_bonding": 3, "is_polar": false, "nearest_neighbours_Å": {"Rh–Ir": 2.67, "V–Ru": 2.67}, "neighbours": {"V": "4 Ru at 2.67 Å, 4 Ir at 2.68 Å and 4 Rh at 2.68 Å [cuboctahedron]", "Ru": "4 V at 2.67 Å, 4 Rh at 2.68 Å and 4 Ir at 2.68 Å [cuboctahedron]", "Rh": "4 Ir at 2.67 Å, 4 Ru at 2.68 Å and 4 V at 2.68 Å [cuboctahedron]", "Ir": "4 Rh at 2.67 Å, 4 V at 2.68 Å and 4 Ru at 2.68 Å [cuboctahedron]"}, "shortest_distances_of_other_pairs_Å": {"V–V": 3.78, "Ru–Ru": 3.78, "Rh–Rh": 3.78, "Ir–Ir": 3.78}, "lowest_mixture_of_other_formulas": [{"formula": "VRuIr2", "space_group": "Amm2", "share_of_atoms": 0.5, "formation_energy_eV_per_atom": -0.437, "structure_is_from": "OQMD"}, {"formula": "VRh3", "space_group": "P6_3/mmc", "share_of_atoms": 0.333, "formation_energy_eV_per_atom": -0.424, "structure_is_from": "the Materials Project"}, {"formula": "V3Ru5", "space_group": "Pbam", "share_of_atoms": 0.111, "formation_energy_eV_per_atom": -0.29, "structure_is_by_analogy": true}, {"formula": "Ru", "share_of_atoms": 0.056}], "energy_above_that_mixture_meV_per_atom": 15}, "structure": {"cell": {"a": 3.775, "b": 3.784, "c": 3.794}, "sites": [["V", "1a", 0, 0, 0], ["Ru", "1f", 0.5, 0.5, 0], ["Rh", "1g", 0, 0.5, 0.5], ["Ir", "1d", 0.5, 0, 0.5]], "relaxed_in": "r²SCAN", "before_relaxation": {"source": "a calculated one from the Alexandria database", "space_group": "Pmmm", "cell": {"a": 3.804, "b": 3.815, "c": 3.832}, "sites": [["V", "1a", 0, 0, 0], ["Ru", "1f", 0.5, 0.5, 0], ["Rh", "1g", 0, 0.5, 0.5], ["Ir", "1d", 0.5, 0, 0.5]]}}, "notes_on_the_results": {"notes": ["The VRh₃ in the mixture lies 9 meV per atom below a measured form, which is in space group Pm-3m (COD 1523066).", "No lower state came from starting with parallel or opposed spins."]}, "run_times": {"relaxation_and_ground_state": ["The learned potential PET-OMat, first guess at the structure, which DFT may not use (4 atoms): 9 s on 4 vCPUs (AMD EPYC).", "r²SCAN single point, 13 runs: from 6 s (4 atoms, 588 k-points, light settings) to 20 s (8 atoms, 320 k-points, spin-polarised, light settings) on 4 vCPUs (AMD EPYC), summing to 2.4 min.", "r²SCAN relaxation (4 atoms, 686 k-points, 5 steps): 14 s on 4 vCPUs (AMD EPYC).", "r²SCAN relaxation (4 atoms, 3,920 k-points, 4 steps): 17 s on 16 vCPUs (AMD EPYC).", "r²SCAN single point with band energies (4 atoms, 896 k-points, bands at 559 k-points): 15 s on 4 vCPUs (AMD EPYC).", "r²SCAN single point with density of states (4 atoms, 2,662 k-points): 24 s on 4 vCPUs (AMD EPYC).", "r²SCAN+SOC single point with density of states (4 atoms, 2,662 k-points): 19 s on 16 vCPUs (AMD EPYC).", "Together these used 23 vCPU-minutes."]}}